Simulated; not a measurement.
{"formula": "PdTiO4", "space_group": "I4_1md", "property": "point defect", "of": {"defect": "O vacancy", "site": ["O", "8b", 0, 0.305, 0.5038]}, "method": {"name": "HSE06 supercell at one k-point, with the atoms held where r²SCAN left them after a search in PBEsol, and corrected for its size", "program": "VASP 6.6.1, with our DFT code for the band gap and the permittivities, and pydefect 0.10.1 for the correction", "known_error": "Seven anion vacancies' levels were 0.5 eV from measured ones on average."}, "caution": "Some of these results are doubtful; see the notes after them.", "structure": {"cell": {"a": 6.477, "c": 6.044}, "sites": [["Pd", "4a", 0, 0, 0], ["Ti", "4a", 0, 0, 0.4919], ["O", "8b", 0, 0.305, 0.5038], ["O", "8b", 0, 0.306, 0.99]], "relaxed_in": "r²SCAN", "starting_structure": "a calculated one from the Alexandria database"}, "values": {"host_band_gap_eV": 2.16, "stable_charges": [1, 0], "further_charges_may_be_stable": true, "transition_levels": [{"charges": "+1/0", "above_valence_band_eV": 1.4, "below_conduction_band_eV": 0.76}]}, "ground_state": {"method": "r²SCAN", "program": "our DFT code", "energy_above_hull_meV_per_atom": 27, "magnetic_order": "none"}, "notes_on_the_results": {"notes": ["Charges from +2 to 0 were calculated, in a supercell of 96 atoms whose images lie 11.0 Å apart. There, at one mean-value k-point, away from Γ, VASP relaxed six defect structures with PBEsol, and then, with r²SCAN, the best at each charge that the defect held. A relaxation stops, often at its first step in the second functional, once it is predicted to gain under 4 meV more in the first or 8 meV in the second, and that gain is counted. One that runs out of steps may have up to 50 meV left. The size correction (after Kumagai and Oba) uses a static permittivity of 30 to 51 by axis. Of two sites it is on the one that is lowest at a charge of +2, by 0.27 eV in PBEsol. Its other charges were started only there, and on another site its levels may differ.", "VASP then ran HSE06 on two of the defect's structures and on the perfect cell, with the atoms held. Those are the states that were stable in r²SCAN or might become so, and the hybrid hasn't tested any other charge. The valence-band top is the perfect cell's highest level, moved by r²SCAN's step from its k-point to the true top, and the gap of 2.2 eV is HSE06's by our DFT code.", "As the Fermi level rises through the gap, the defect's charge goes from +1 to 0. (+1/0) lies 1.40 eV above the valence-band top and 0.76 eV below the conduction-band bottom. No negative state was found to be stable in the gap.", "Counting from the valence-band top, the study from r²SCAN's energies, in the same gap, has (+1/0) at 1.41 eV.", "At a charge of +1, with one unpaired electron and 85% of the atoms' spin on one Pd and one O, its 2 nearest Ti (at first 1.91 to 1.98 Å away) move about 0.3 Å outwards, and its nearest Pd (at first 1.99 Å away) moves about 0.05 Å inwards. At a charge of 0, its 2 nearest Ti (at first 1.91 to 1.98 Å away) move about 0.25 Å outwards, and its nearest Pd (at first 1.99 Å away) moves about 0.2 Å inwards.", "No run was made at a negative charge, since the search stops where PBEsol shows no level of the defect's own for more electrons, so such a state isn't ruled out.", "The remaining notes are on the crystal's structure and ground state.", "In our tests on compounds of Rh, Ir, Pd, Pt or Au with oxygen or a halogen, so narrow a gap in r²SCAN was typically 45 to 65% narrower than HSE06's, which may itself be too wide."]}, "run_times": {"this_property": ["Our DFT code, r²SCAN single point (12 atoms, 72 k-points): 9 s on 4 vCPUs (Intel Xeon).", "Our DFT code, HSE06 single point with band energies (12 atoms, 5×5×5 k-mesh, bands at 5 k-points): 54 s on 16 vCPUs (Intel Xeon).", "Our DFT code, r²SCAN single point with band energies (12 atoms, 192 k-points, bands at 4 k-points): 11 s on 4 vCPUs (Intel Xeon).", "Our DFT code, r²SCAN DFPT Γ-point phonons, permittivity and Born charges with their ground state (12 atoms, 192 k-points, further k-points of its own for the field's response): 56 s on 16 vCPUs (Intel Xeon).", "pydefect, finite-size charge corrections, 6 runs: 2 to 3 s each on 4 vCPUs, summing to 15 s.", "Its runs, timed or not, include those on the perfect crystal, and the semilocal search for the defect's structures."]}}